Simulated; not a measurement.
{"formula": "Ca3BN2I3", "space_group": "R32", "property": "band gap", "method": {"name": "HSE06, without phonons or spin–orbit coupling, but for the values that name the coupling", "program": "dft"}, "notes": ["HSE06's band edges were sought on its k-mesh, at points where the ground state's bands lie at or near their edges, and where its own levels pointed to a narrower gap. So a place that symmetry doesn't fix is usually taken from those bands, and is only rough.", "The change that spin–orbit coupling makes to the gap is from HSE06 made self-consistent with it.", "Coordinates of k are in the reciprocal axes of the conventional cell."], "structure": {"cell": {"a": 16.615, "c": 12.334}, "sites": [["Ca", "9d", 0.5141, 0, 0], ["Ca", "9d", 0.7227, 0, 0], ["Ca", "18f", 0.0646, 0.9117, 0.6777], ["B", "3b", 0, 0, 0.5], ["B", "9e", 0.7644, 0, 0.5], ["N", "6c", 0, 0, 0.391], ["N", "18f", 0.0015, 0.7639, 0.3919], ["I", "9e", 0.2291, 0, 0.5], ["I", "9e", 0.4999, 0, 0.5], ["I", "18f", 0.084, 0.1791, 0.1477]], "relaxed_in": "r²SCAN+rVV10", "starting_structure": "a calculated one from the Materials Project"}, "values": {"band_gap_eV": 4.67, "gap_type": "indirect", "valence_top_at": "near k = (1, 0, 0.08)", "conduction_bottom_at": "Γ", "least_direct_gap_eV": 4.74, "least_direct_gap_at": "Γ", "band_gap_with_spin_orbit_eV": 4.58, "gap_type_with_spin_orbit": "direct, or nearly so", "least_direct_gap_with_spin_orbit_eV": 4.58}, "ground_state": {"method": "r²SCAN+rVV10", "program": "dft", "energy_above_hull_meV_per_atom": 0, "band_gap_eV": 4.07, "band_gap_with_spin_orbit_eV": 4.03, "magnetic_order": "none"}, "notes_on_the_results": {"on_the_method": {"known_error": "In our tests on ten ionic halides to which it gave 4 to 6 eV, HSE06 was 1.1 to 2.6 eV narrower than the measured band gap."}}, "run_times": {"this_property": ["HSE06 single point with band energies, 2 runs (36 atoms, bands at 1 k-point): 30 s (4 k-points) and 32 s (2×2×2 k-mesh) on 32 vCPUs.", "HSE06+SOC single point with band energies (36 atoms, 4 k-points, bands at 1 k-point): 9.0 min on 32 vCPUs (Intel Xeon).", "Together these used 5.4 vCPU-hours."]}}